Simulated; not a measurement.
{"formula": "Na2NpVO6", "space_group": "C2/m", "property": "magnetic ground state among collinear orders", "method": {"name": "r²SCAN+U (U = 1 eV on Np and 1 eV on V)", "program": "dft", "known_error": "On oxides and halides with a U in our tests, it told rightly whether a magnet has a net moment or is an antiferromagnet in 158 of 184, missed measured ordered moments by 0.3 μB on average, and gave an order to 10 of 11 that really have none."}, "notes": ["The moments are spins alone, and a site's is that within a sphere whose radius is about 0.4 of its atom's shortest bond.", "A label such as O2 counts that element's sites, in the structure's order.", "The values with spin–orbit coupling rest on a further run, with no atom moved and the spins started along c. All the others leave it out. A small change in an actinide's spin doesn't show that the coupling matters little.", "The moments on neptunium are the spins alone, without the orbital moment, which opposes the spin and is usually as large or larger. The real moments on neptunium, and their order, may be quite different, or they may vanish.", "In our tests on oxides, the gap in r²SCAN with a U missed measured ones by 0.5 eV on average, and was about as often too wide as too narrow.", "With spin–orbit coupling a gap in r²SCAN+U is usually too narrow, so it needn't be nearer the real one than the gap without."], "caution": "Some of these results are doubtful; see the notes after them.", "values": {"magnetic_order": "antiferromagnetic", "kind_of_order_is_decided_in_this_method": true, "net_moment_μB_per_formula_unit": 0.0, "site_moments_μB": {"Np": [0.99, -0.99], "V": [0.76, -0.76], "O2": [0.04, -0.04]}, "with_spin_orbit": {"sizes_of_spin_moments_μB": {"Np": 0.92, "V": 0.76}}, "without_it_on_the_same_k_points": {"sizes_of_spin_moments_μB": {"Np": 0.99, "V": 0.76}}, "list_of_orders": [{"order": "the ground state's order (spins opposed in all of the Np–V pairs at 3.89 Å, half at 3.94 Å, half of the Np–Np pairs at 5.50 Å and all at 5.53 Å)", "energy_meV_per_magnetic_atom": -1.3}, {"order": "spins opposed in half of the Np–V pairs at 3.89 Å, half at 3.94 Å, none of the Np–Np pairs at 5.50 Å and all at 5.53 Å", "energy_meV_per_magnetic_atom": -1.3}, {"order": "spins opposed in half of the Np–V pairs at 3.89 Å, half at 3.94 Å, all of the Np–Np pairs at 5.50 Å and all at 5.53 Å", "energy_meV_per_magnetic_atom": -1.2}, {"order": "parallel spins", "energy_meV_per_magnetic_atom": 0}, {"order": "Np opposed to V (spins opposed in all of the Np–V pairs at 3.89 Å, all at 3.94 Å, none of the Np–Np pairs at 5.50 Å and none at 5.53 Å)", "energy_meV_per_magnetic_atom": 0.8}]}, "structure": {"cell": {"a": 9.464, "b": 5.608, "c": 5.525, "beta": 124.75}, "sites": [["Na", "4i", 0.2527, 0, 0.7662], ["Np", "2a", 0, 0, 0], ["V", "2d", 0, 0.5, 0.5], ["O", "4i", 0.2731, 0, 0.3604], ["O", "8j", 0.0471, 0.2509, 0.7966]], "relaxed_in": "r²SCAN+U (U = 1 eV on Np and 1 eV on V)", "starting_structure": "a calculated one from the Alexandria database"}, "ground_state": {"method": "r²SCAN+U", "program": "dft", "energy_above_hull_meV_per_atom": 123}, "notes_on_the_results": {"notes": ["By their coarse meshes of k-points, the list's energies can be several meV off.", "Spins are opposed in all of the Np–V pairs at 3.89 Å and in half at 3.94 Å. The spins form alternating (111) layers, 2.8 Å apart. The pairs that O bridges at over 140° are Np–O–V at 3.89 Å (152°), all opposed; and Np–O–V at 3.94 Å (159°), half opposed.", "This is the lowest state found from ten collinear starts. The list's distances and energies, per Np or V atom, are from rougher runs with fewer k-points, on the structure relaxed from parallel spins. With the full k-points, and relaxed only where that promised a gain, this state lies 1.4 meV per Np or V atom below parallel spins. Relaxing this order promised next to no gain, so its structure is the one to which the parallel start relaxed. The list leaves out further states, from −0.9 up.", "The electrons with a U may settle in several states, and this is the lowest that a search found in this cell."]}}